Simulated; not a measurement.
{"material": "amorphous SiO₂/largely crystalline HfO₂ with an oxide layer of 75% Te and 25% Ga", "family": "dipole layers between amorphous silica and largely crystalline hafnia", "design": {"dopant": "Ga", "codopant": "Te", "share": 75}, "added_cations_1e14_per_cm2": {"Ga": 1.81, "Te": 5.44}, "method": "Learned potentials made this structure. NEP89 quenched the two films, and PET-MAD relaxed them, and then, with every mass set to 25 u, melted the middle of the stack at 5000 K, held it at 3200 K for 4.5 ps, cooled it to 1400 K in 9 ps and then to 100 K, and relaxed it. r²SCAN at 500 eV (PAW, Γ point, dipole correction) then relaxed it for up to 12 steps, towards 0.12 eV/Å. Atoms tagged 0 stayed where the potentials put them, and those tagged 2 moved as one body. The undoped stacks' and crystalline oxides' values were calculated beforehand in the DFT code, with the same PAW files. A threshold shift is the vacuum step of a blank, which is the same stack with a layer of HfO₂, less this stack's.", "check_against_measurements": "This method missed its check: for six elements, differences between mean shifts were 0.32 V off, where 0.25 was allowed and predicting no change gives 0.44. That supports a large change's direction, and not its size. The other quantities are unchecked. No measured shift was compared for Ga. No measured shift was compared for Te.", "limits": "There is no silicon channel, gate metal or fixed charge, and the layer was put at the interface by hand. The potentials have no explicit long-range electrostatics. PET-MAD's energies favour large dipoles more than r²SCAN's do, so it probably exaggerates differences between layers. The slab's free faces can set its gap. The melt's height is fixed by an assumed volume for each oxide, which the added thickness mostly repeats.", "note": "This is one small glass. Its step scatters from glass to glass by 0.6 to 1.2 V, depending on the layer, so only the mean of many is a prediction. A state's shares are as the DFT code divides it among the atoms, and another division would give other shares.", "zero_of_the_shifts": "The blank only adds HfO₂ to HfO₂, which should shift nothing, yet its vacuum step lies 0.26 ± 0.05 V from that of the stack with no layer, for an unknown cause. So the zero of these shifts is unsure by about that much, and those from the blank were mostly more negative than the measured ones.", "threshold_shift_of_all_cells_V": {"mean": -0.64, "standard_error": 0.068, "cells": 127, "mean_from_the_stack_with_no_layer": -0.374}, "r2SCAN": {"vacuum_step_hafnia_less_silica_eV": -0.888, "slab_gap_eV": 2.145, "highest_filled_state_shares": {"Si": 0.0, "O": 0.81, "Hf": 0.03, "Te": 0.16, "Ga": 0.01}, "lowest_empty_state_shares": {"Si": 0.02, "O": 0.42, "Hf": 0.0, "Te": 0.56, "Ga": 0.0}, "threshold_shift_V": -0.953, "largest_force_left_eV_per_angstrom": 0.479, "dopants": {"Ga": {"effective_coordination_number": 4.29, "oxygen_bond_angstrom": 1.893, "share_of_its_oxygens_on_Si": 0.22, "share_of_its_oxygens_on_Hf": 0.78}, "Te": {"effective_coordination_number": 3.0, "oxygen_bond_angstrom": 1.902, "share_of_its_oxygens_on_Si": 0.28, "share_of_its_oxygens_on_Hf": 0.56}}, "Si_O_Si_bridges": 42, "oxygens_on_one_Si": 12, "O_O_bonds": 0}, "structure_from_the_learned_potentials": {"cell_angstrom": [10.5, 10.5, 30.0], "elements": "Si O O O O Si Si O O O Si O Si O O Si Si O Si Si O O O O O O O Si O O Si O O O O O O O Si O Si Si O O Si O Si O O O O Si O O O O Si O O O Si O O Si O O Si O O Si Si Si O O O O Hf O O Hf Hf O O O O O Hf O O O O O Hf O O O Hf O O O O O O Hf O O Hf Hf Hf O O O O O Hf O O Hf Hf Hf O O Hf O O Hf O O O O Hf Hf O O Hf O Hf O Hf Hf O Hf Hf O O Te Te O O Te O O Ga Ga O O O Te O O O O O Te O O Te", "tags": "11111010010010001101010101001101001111001001101010010010000111100101101111211121121112111212112221221111212212122111111222222121212211222212222211111111111111111111111", "positions_angstrom": [[7.751, 4.545, 15.856], [6.948, 8.802, 12.475], [2.62, 1.521, 16.233], [0.056, 1.31, 14.62], [8.484, 5.927, 15.495], [1.683, 9.349, 6.05], [9.122, 6.913, 9.734], [3.358, 4.165, 8.645], [4.925, 0.256, 5.807], [8.439, 8.266, 10.351], [9.61, 0.079, 6.234], [5.833, 0.377, 8.274], [2.944, 1.997, 11.53], [0.012, 7.313, 8.926], [5.95, 8.423, 5.478], [5.747, 9.278, 8.544], [8.441, 1.685, 10.076], [2.883, 3.536, 12.103], [7.364, 8.308, 6.322], [3.368, 9.884, 12.892], [2.105, 6.207, 7.893], [0.242, 4.166, 12.262], [8.967, 1.576, 6.056], [6.383, 4.218, 14.884], [4.511, 8.769, 7.598], [2.976, 8.684, 11.825], [7.072, 8.589, 7.905], [4.584, 9.181, 6.004], [9.939, 1.214, 10.219], [2.173, 10.167, 13.924], [1.116, 0.447, 8.355], [4.733, 9.46, 13.613], [8.209, 4.13, 6.746], [3.106, 8.949, 5.326], [6.09, 7.655, 14.823], [9.125, 8.4, 18.956], [7.586, 0.392, 10.679], [5.859, 9.0, 10.124], [8.014, 2.541, 6.978], [8.266, 6.064, 8.646], [7.269, 9.261, 10.943], [0.682, 6.831, 7.521], [0.907, 7.991, 6.443], [1.335, 10.229, 9.813], [5.682, 8.16, 13.372], [1.533, 2.036, 8.34], [0.519, 0.386, 11.06], [8.243, 2.182, 8.55], [1.509, 4.897, 10.185], [2.145, 10.183, 7.361], [6.48, 2.259, 6.57], [1.567, 0.921, 17.333], [10.131, 0.107, 7.791], [10.202, 5.732, 6.865], [6.71, 1.7, 16.706], [7.892, 6.78, 6.153], [8.597, 5.654, 7.096], [3.987, 2.076, 7.38], [8.492, 9.428, 5.914], [9.24, 5.793, 10.934], [1.721, 4.67, 11.783], [3.544, 6.538, 10.148], [8.413, 3.096, 10.973], [5.31, 1.259, 7.011], [0.48, 10.253, 5.356], [3.529, 2.009, 10.027], [3.064, 2.584, 8.578], [1.424, 1.541, 11.704], [4.896, 7.048, 12.431], [2.675, 5.5, 9.213], [3.424, 7.103, 11.708], [9.228, 4.367, 11.703], [1.935, 8.537, 19.029], [5.408, 8.296, 19.091], [1.983, 9.336, 22.86], [4.479, 3.4, 17.2], [7.209, 9.384, 19.191], [2.896, 7.445, 14.678], [8.982, 9.336, 22.858], [3.8, 9.509, 19.205], [2.001, 7.09, 20.618], [3.733, 9.01, 24.672], [3.708, 8.222, 20.834], [0.874, 10.022, 16.884], [0.204, 0.32, 20.942], [1.979, 1.364, 22.658], [8.586, 6.802, 17.288], [0.328, 5.37, 20.922], [3.762, 5.589, 20.966], [5.482, 4.085, 22.858], [10.423, 9.966, 12.236], [8.983, 4.088, 22.862], [5.433, 6.92, 20.615], [5.561, 5.678, 19.066], [3.732, 1.317, 24.613], [0.231, 6.569, 24.623], [3.734, 10.449, 23.142], [10.403, 7.401, 16.94], [7.232, 6.568, 24.618], [1.983, 4.088, 22.857], [0.244, 7.908, 20.978], [7.271, 0.178, 20.964], [3.69, 0.501, 20.924], [5.611, 1.544, 20.551], [0.235, 3.758, 24.672], [7.217, 5.479, 21.049], [5.482, 7.864, 24.248], [0.231, 10.451, 23.143], [7.12, 4.288, 19.38], [7.231, 3.758, 24.674], [2.341, 3.34, 19.674], [0.231, 9.012, 24.671], [8.98, 1.364, 22.662], [5.533, 0.262, 19.011], [3.844, 4.646, 18.75], [0.392, 1.962, 17.678], [7.174, 4.9, 17.319], [8.911, 1.543, 20.386], [9.044, 7.006, 20.615], [8.982, 7.864, 24.249], [8.983, 6.615, 22.664], [3.734, 6.568, 24.62], [5.482, 2.612, 24.248], [5.48, 1.363, 22.662], [0.232, 1.318, 24.615], [1.78, 1.463, 20.558], [7.23, 9.009, 24.673], [8.545, 0.432, 18.686], [5.48, 6.611, 22.665], [8.818, 5.746, 19.036], [8.982, 2.613, 24.248], [1.981, 7.865, 24.252], [5.156, 3.258, 19.644], [0.109, 2.763, 20.528], [0.233, 5.203, 23.149], [5.483, 9.334, 22.856], [3.733, 5.202, 23.147], [7.233, 1.317, 24.619], [8.962, 1.78, 17.085], [7.233, 5.2, 23.146], [1.981, 6.615, 22.667], [1.982, 2.613, 24.244], [7.234, 10.451, 23.145], [3.732, 3.759, 24.672], [2.318, 6.067, 12.361], [2.648, 7.37, 16.46], [6.617, 3.47, 13.188], [7.084, 1.719, 13.727], [7.284, 8.032, 20.72], [0.272, 10.062, 14.241], [2.399, 0.656, 18.726], [2.044, 5.813, 19.019], [0.309, 8.723, 18.14], [5.48, 7.71, 16.591], [7.307, 2.72, 20.807], [7.117, 8.222, 17.29], [8.742, 3.29, 15.824], [6.715, 0.478, 15.345], [3.814, 0.869, 12.298], [8.244, 4.448, 13.03], [4.238, 6.287, 16.93], [8.479, 0.059, 15.74], [8.594, 2.952, 18.709], [0.641, 4.286, 19.317], [3.963, 8.867, 17.009], [2.104, 4.395, 16.966], [3.177, 3.343, 15.883]]}, "structure_after_r2SCAN": {"cell_angstrom": [10.5, 10.5, 30.0], "elements": "Si O O O O Si Si O O O Si O Si O O Si Si O Si Si O O O O O O O Si O O Si O O O O O O O Si O Si Si O O Si O Si O O O O Si O O O O Si O O O Si O O Si O O Si O O Si Si Si O O O O Hf O O Hf Hf O O O O O Hf O O O O O Hf O O O Hf O O O O O O Hf O O Hf Hf Hf O O O O O Hf O O Hf Hf Hf O O Hf O O Hf O O O O Hf Hf O O Hf O Hf O Hf Hf O Hf Hf O O Te Te O O Te O O Ga Ga O O O Te O O O O O Te O O Te", "tags": "11111010010010001101010101001101001111001001101010010010000111100101101111211121121112111212112221221111212212122111111222222121212211222212222211111111111111111111111", "positions_angstrom": [[8.226, 4.71, 15.473], [7.051, 8.819, 12.421], [2.978, 1.663, 15.717], [0.168, 1.208, 14.759], [9.005, 6.064, 15.08], [1.683, 9.349, 6.05], [9.13, 6.925, 9.722], [3.358, 4.165, 8.645], [4.925, 0.256, 5.807], [8.466, 8.294, 10.292], [9.61, 0.079, 6.234], [5.833, 0.377, 8.274], [2.97, 1.954, 11.524], [0.012, 7.313, 8.926], [5.95, 8.423, 5.478], [5.747, 9.278, 8.544], [8.475, 1.708, 10.077], [2.918, 3.507, 12.065], [7.364, 8.308, 6.322], [3.483, 9.83, 12.871], [2.105, 6.207, 7.893], [0.281, 4.172, 12.251], [8.967, 1.576, 6.056], [6.64, 4.547, 14.832], [4.511, 8.769, 7.598], [3.09, 8.646, 11.796], [7.072, 8.589, 7.905], [4.584, 9.181, 6.004], [9.97, 1.222, 10.238], [2.238, 10.054, 13.881], [1.116, 0.447, 8.355], [4.87, 9.45, 13.574], [8.209, 4.13, 6.746], [3.106, 8.949, 5.326], [6.362, 7.605, 14.706], [9.757, 8.534, 18.639], [7.618, 0.413, 10.651], [5.878, 9.015, 10.118], [8.014, 2.541, 6.978], [8.266, 6.064, 8.646], [7.309, 9.289, 10.904], [0.682, 6.831, 7.521], [0.907, 7.991, 6.443], [1.333, 10.224, 9.815], [5.825, 8.145, 13.322], [1.533, 2.036, 8.34], [0.534, 0.378, 11.081], [8.243, 2.182, 8.55], [1.516, 4.899, 10.183], [2.145, 10.183, 7.361], [6.48, 2.259, 6.57], [2.093, 1.027, 16.939], [10.131, 0.107, 7.791], [10.202, 5.732, 6.865], [7.204, 2.222, 16.69], [7.892, 6.78, 6.153], [8.597, 5.654, 7.096], [3.987, 2.076, 7.38], [8.492, 9.428, 5.914], [9.322, 5.826, 10.905], [1.764, 4.663, 11.777], [3.59, 6.505, 10.132], [8.485, 3.144, 10.91], [5.31, 1.259, 7.011], [0.48, 10.253, 5.356], [3.527, 1.966, 10.008], [3.064, 2.584, 8.578], [1.453, 1.511, 11.738], [5.055, 7.03, 12.334], [2.675, 5.5, 9.213], [3.537, 7.065, 11.705], [9.283, 4.395, 11.651], [2.515, 8.619, 18.686], [6.002, 8.352, 18.598], [2.641, 9.441, 22.465], [4.497, 3.543, 16.914], [7.841, 9.486, 18.764], [3.41, 7.323, 14.438], [9.64, 9.441, 22.464], [4.38, 9.593, 18.797], [2.614, 7.156, 20.222], [4.391, 9.115, 24.278], [4.355, 8.293, 20.414], [1.42, 10.092, 16.532], [0.852, 0.419, 20.5], [2.637, 1.468, 22.264], [9.215, 6.87, 16.892], [0.986, 5.472, 20.528], [4.415, 5.664, 20.571], [6.14, 4.189, 22.464], [10.456, 9.983, 12.293], [9.641, 4.193, 22.467], [6.096, 7.051, 20.234], [6.269, 5.78, 18.733], [4.39, 1.422, 24.218], [0.889, 6.674, 24.228], [4.392, 10.554, 22.747], [10.983, 7.583, 16.526], [7.89, 6.673, 24.223], [2.641, 4.193, 22.462], [0.892, 7.99, 20.631], [7.92, 0.276, 20.539], [4.333, 0.595, 20.51], [6.273, 1.616, 20.148], [0.893, 3.863, 24.277], [7.912, 5.585, 20.674], [6.14, 7.968, 23.854], [0.889, 10.556, 22.748], [7.822, 4.371, 19.019], [7.889, 3.863, 24.279], [2.951, 3.426, 19.336], [0.889, 9.116, 24.277], [9.638, 1.469, 22.267], [6.142, 0.327, 18.591], [4.532, 4.775, 18.535], [0.913, 2.016, 17.384], [7.866, 5.049, 17.009], [9.57, 1.631, 19.925], [9.671, 7.126, 20.245], [9.64, 7.969, 23.854], [9.641, 6.72, 22.27], [4.392, 6.673, 24.226], [6.14, 2.717, 23.853], [6.138, 1.468, 22.267], [0.89, 1.423, 24.22], [2.425, 1.56, 20.158], [7.888, 9.114, 24.278], [9.109, 0.536, 18.203], [6.138, 6.716, 22.27], [9.516, 5.865, 18.675], [9.64, 2.718, 23.853], [2.639, 7.97, 23.857], [5.847, 3.322, 19.223], [0.737, 2.874, 20.202], [0.891, 5.308, 22.754], [6.141, 9.439, 22.462], [4.391, 5.306, 22.752], [7.891, 1.422, 24.224], [9.486, 1.886, 16.57], [7.891, 5.305, 22.752], [2.639, 6.72, 22.273], [2.64, 2.718, 23.85], [7.892, 10.556, 22.75], [4.39, 3.864, 24.277], [2.415, 6.033, 12.349], [3.157, 7.331, 16.208], [6.513, 3.83, 13.132], [6.745, 2.032, 13.647], [7.88, 8.146, 20.312], [0.382, 9.959, 14.266], [3.024, 0.753, 18.274], [2.672, 5.837, 18.606], [0.897, 8.835, 17.816], [6.015, 7.737, 16.533], [7.97, 2.795, 20.412], [7.771, 8.273, 16.95], [9.118, 3.393, 15.325], [6.62, 1.001, 15.455], [3.845, 0.834, 12.284], [8.249, 4.551, 12.904], [4.73, 6.308, 16.807], [8.331, 0.302, 15.361], [9.294, 3.067, 18.322], [1.239, 4.342, 18.95], [4.433, 8.897, 16.69], [2.069, 4.581, 15.991], [3.428, 3.533, 15.404]]}, "run_times": ["melt and quench of 2 cells with the learned potential PET-MAD, 64 runs (167 atoms): 2,304 to 5,700 s each on 4 vCPUs (AMD EPYC, Intel Xeon).", "r²SCAN relaxation, 128 runs (167 atoms): 124 to 1,288 s each on 16 vCPUs (AMD EPYC, Intel Xeon).", "HSE06 single point, 3 runs (167 atoms): 437 to 602 s each on 16 vCPUs (AMD EPYC)."]}